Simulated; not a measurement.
{"formula": "NiB2S4O16", "space_group": "C2/c", "property": "phonon spectrum", "method": {"name": "harmonic phonons by finite displacements in r²SCAN+U", "program": "The DFT code for the forces and phonopy 4.13 for the interpolation, with our own scripts for the force constants and sums", "known_error": "In our tests of r²SCAN on magnetic insulators, mostly with a U, the highest optical frequency at Γ, without any longitudinal shift, was typically 1% from the measured one and at worst 35% (17 crystals), and the entropy, which lacks the spins' part, up to 22% too low (4)."}, "notes": ["The force constants are from frozen waves at 6 distinct wavevectors, on a superlattice that is at least 10 Å across.", "The LO–TO splitting is from Born charges and ε∞ found by perturbation theory with PBEsol+U, on the crystal as relaxed in PBEsol+U, with a U of 6.2 eV on Ni, so the longitudinal modes and the highest frequency are less sure than the rest.", "The optical frequencies at Γ are without the shift of the longitudinal modes.", "The sums over the modes are given whether or not the crystal survives to each temperature, and leave out anharmonicity, thermal expansion and the spins' part.", "An instability between the calculated wavevectors could be missed, as could a weak one to a uniform strain.", "The Debye temperature is that of a Debye spectrum with the same mean frequency, and can lie far from the usual one, which rests on the sound waves.", "Wavevectors q are in the reciprocal axes of the conventional cell.", "The remaining notes are on the crystal's structure and ground state.", "In our tests on oxides of divalent Mn or Ni, the gap in r²SCAN with a U was mostly too narrow, by up to 1.8 eV.", "r²SCAN+U can choose the wrong magnetic order, or give one to a crystal that really has none."], "caution": "Some of these results are doubtful; see the notes after them.", "structure": {"cell": {"a": 17.352, "b": 5.306, "c": 14.43, "beta": 125.8}, "sites": [["Ni", "4e", 0, 0.0917, 0.25], ["B", "8f", 0.2317, 0.2249, 0.1249], ["S", "8f", 0.1308, 0.0733, 0.6685], ["S", "8f", 0.1339, 0.4149, 0.9066], ["O", "8f", 0.0753, 0.289, 0.6092], ["O", "8f", 0.0767, 0.3628, 0.3737], ["O", "8f", 0.0852, 0.1767, 0.8709], ["O", "8f", 0.0938, 0.1043, 0.21], ["O", "8f", 0.15, 0.072, 0.0923], ["O", "8f", 0.1956, 0.447, 0.8641], ["O", "8f", 0.2036, 0.4196, 0.0366], ["O", "8f", 0.2333, 0.1431, 0.7693]], "relaxed_in": "r²SCAN+U (U = 2.4 eV on Ni)", "starting_structure": "a calculated one from the Open Quantum Materials Database"}, "values": {"has_imaginary_modes": null, "highest_frequency_cm-1": 1419, "optical_frequencies_at_gamma_cm-1": [18, 56, 58, 68, 70, 92, 99, 102, 105, 110, 113, 116, 124, 127, 134, 140, 141, 146, 153, 156, 160, 165, 178, 185, 190, 194, 206, 207, 219, 228, 231, 236, 245, 248, 251, 273, 279, 283, 284, 297, 305, 309, 314, 322, 326, 339, 372, 379, 379, 385, 394, 412, 414, 416, 417, 427, 434, 462, 462, 468, 483, 497, 502, 503, 514, 517, 525, 528, 535, 540, 546, 560, 567, 567, 567, 572, 593, 596, 596, 600, 601, 618, 625, 630, 638, 658, 658, 690, 702, 707, 716, 845, 851, 855, 857, 875, 882, 889, 893, 901, 918, 923, 925, 945, 973, 976, 983, 990, 1012, 1015, 1026, 1026, 1067, 1082, 1084, 1091, 1104, 1134, 1144, 1183, 1187, 1196, 1200, 1209, 1249, 1259, 1267, 1312, 1315, 1329, 1331, 1369, 1374, 1376, 1377], "highest_longitudinal_frequency_at_gamma_cm-1": 1416, "frequencies_at_zone_boundary_cm-1": {"q = (1, 0, 0)": [21, 42, 63, 68, 71, 74, 74, 76, 92, 92, 96, 106, 113, 114, 116, 123, 132, 133, 143, 144, 148, 150, 151, 165, 166, 166, 170, 181, 192, 192, 216, 216, 219, 230, 235, 236, 247, 271, 278, 282, 288, 290, 298, 305, 310, 310, 324, 326, 341, 363, 377, 382, 383, 394, 411, 415, 419, 423, 427, 435, 460, 461, 474, 492, 498, 499, 504, 516, 519, 525, 528, 539, 543, 544, 555, 558, 571, 574, 582, 587, 590, 598, 601, 603, 614, 628, 629, 644, 658, 670, 687, 702, 703, 723, 845, 853, 855, 856, 875, 881, 890, 893, 900, 917, 922, 926, 948, 972, 978, 1007, 1008, 1011, 1021, 1036, 1040, 1041, 1082, 1099, 1106, 1127, 1142, 1150, 1192, 1197, 1201, 1226, 1228, 1256, 1258, 1270, 1313, 1314, 1330, 1331, 1373, 1374, 1375, 1376], "q = (0, 0, 1/2)": [25, 25, 47, 47, 52, 52, 80, 80, 87, 87, 100, 100, 109, 109, 115, 115, 120, 120, 140, 140, 150, 150, 162, 162, 172, 172, 191, 191, 204, 204, 212, 212, 224, 224, 238, 238, 264, 264, 272, 272, 278, 278, 304, 304, 314, 314, 322, 322, 355, 355, 383, 383, 389, 389, 408, 408, 422, 422, 430, 430, 462, 462, 478, 478, 499, 499, 507, 507, 524, 524, 532, 532, 544, 544, 564, 564, 571, 571, 587, 587, 596, 596, 597, 597, 619, 619, 650, 650, 659, 659, 693, 693, 715, 715, 849, 849, 857, 857, 879, 879, 893, 893, 921, 921, 933, 933, 971, 971, 977, 977, 1004, 1004, 1020, 1020, 1070, 1070, 1088, 1088, 1106, 1106, 1142, 1142, 1185, 1185, 1199, 1199, 1240, 1240, 1264, 1264, 1313, 1313, 1330, 1330, 1375, 1375, 1379, 1379], "q = (1, 0, 1/2)": [38, 38, 51, 51, 68, 68, 84, 84, 96, 96, 103, 103, 111, 111, 123, 123, 134, 134, 142, 142, 144, 144, 159, 159, 170, 170, 177, 177, 188, 188, 208, 208, 225, 225, 242, 242, 261, 261, 274, 274, 295, 295, 300, 300, 309, 309, 322, 322, 355, 355, 378, 378, 388, 388, 414, 414, 420, 420, 430, 430, 459, 459, 485, 485, 503, 503, 506, 506, 519, 519, 531, 531, 548, 548, 558, 558, 574, 574, 589, 589, 593, 593, 602, 602, 607, 607, 649, 649, 662, 662, 692, 692, 716, 716, 848, 848, 856, 856, 878, 878, 895, 895, 919, 919, 934, 934, 943, 943, 975, 975, 1011, 1011, 1034, 1034, 1040, 1040, 1090, 1090, 1130, 1130, 1138, 1138, 1196, 1196, 1206, 1206, 1256, 1256, 1260, 1260, 1314, 1314, 1330, 1330, 1372, 1372, 1375, 1375], "q = (1/2, 1/2, 1/2)": [56, 70, 74, 79, 87, 89, 91, 102, 105, 108, 113, 118, 119, 120, 130, 130, 133, 134, 142, 149, 155, 157, 159, 170, 177, 177, 184, 186, 196, 201, 208, 212, 216, 224, 229, 239, 242, 254, 272, 273, 279, 297, 299, 305, 308, 314, 322, 326, 353, 356, 386, 388, 389, 390, 410, 411, 419, 420, 440, 443, 448, 449, 472, 476, 485, 490, 502, 506, 518, 522, 531, 536, 550, 551, 560, 561, 567, 574, 588, 590, 594, 598, 612, 615, 617, 620, 642, 642, 646, 647, 682, 685, 696, 699, 849, 850, 859, 861, 883, 884, 890, 891, 916, 917, 942, 946, 960, 965, 965, 972, 991, 992, 1010, 1025, 1042, 1044, 1050, 1050, 1097, 1100, 1137, 1139, 1187, 1188, 1189, 1190, 1211, 1215, 1231, 1236, 1335, 1336, 1370, 1371, 1381, 1383, 1408, 1416], "q = (1/2, 1/2, 0)": [68, 69, 74, 79, 83, 90, 96, 97, 102, 102, 112, 118, 118, 122, 130, 132, 134, 135, 143, 145, 155, 156, 165, 165, 174, 182, 184, 186, 199, 200, 208, 212, 215, 219, 231, 238, 255, 259, 263, 270, 283, 286, 301, 307, 312, 315, 320, 326, 355, 355, 384, 384, 389, 392, 410, 410, 420, 421, 440, 442, 449, 449, 476, 477, 486, 490, 503, 504, 519, 522, 529, 533, 551, 552, 555, 556, 573, 577, 590, 594, 597, 597, 608, 610, 620, 621, 640, 642, 644, 648, 681, 684, 699, 699, 847, 848, 862, 863, 886, 886, 890, 891, 914, 914, 941, 944, 959, 963, 970, 972, 990, 990, 1021, 1023, 1041, 1041, 1046, 1056, 1099, 1099, 1138, 1138, 1187, 1188, 1190, 1191, 1211, 1214, 1234, 1234, 1335, 1336, 1370, 1371, 1378, 1387, 1410, 1415]}, "dispersion_cm-1": {"(ζ, 0, 0)": {"ζ = 0": [0, 0, 0, 18, 56, 58, 68, 70, 92, 99, 102, 105, 110, 113, 117, 124, 127, "…", 1331, 1372, 1374, 1376, 1377], "ζ = 1/2*": [31, 31, 41, 46, 62, 70, 71, 82, 87, 92, 99, 105, 105, 107, 115, "…", 1331, 1372, 1375, 1375, 1377], "ζ = 1": [21, 42, 63, 68, 71, 74, 74, 76, 92, 92, 96, 106, 113, 114, 116, "…", 1331, 1373, 1374, 1375, 1376]}, "(0, ζ, 0)": {"ζ = 0": [0, 0, 0, 18, 56, 58, 68, 70, 92, 99, 102, 105, 110, 113, 116, 124, 127, "…", 1365, 1369, 1374, 1376, 1416], "ζ = 1/2*": [65, 68, 75, 79, 80, 92, 96, 103, 105, 106, 110, 114, 117, 123, 128, "…", 1371, 1378, 1387, 1407, 1417], "ζ = 1": [21, 42, 63, 68, 71, 74, 74, 76, 92, 92, 96, 106, 113, 114, 116, "…", 1331, 1373, 1374, 1375, 1376]}, "(0, 0, ζ)": {"ζ = 0": [0, 0, 0, 18, 56, 58, 68, 70, 92, 99, 102, 105, 110, 113, 116, 124, 127, "…", 1331, 1374, 1376, 1377, 1379], "ζ = 1/4*": [10, 24, 28, 34, 56, 58, 67, 76, 92, 100, 100, 102, 103, 113, 115, "…", 1331, 1374, 1375, 1378, 1379], "ζ = 1/2": [25, 25, 47, 47, 52, 52, 80, 80, 87, 87, 100, 100, 109, 109, 115, 115, 120, 120, 140, 140, 150, 150, 162, 162, 172, 172, 191, 191, 204, 204, "…", 1264, 1264, 1313, 1313, 1330, 1330, 1375, 1375, 1379, 1379]}}, "density_of_states": {"bin_width_cm-1": 100, "percent_of_modes": [7, 15, 10, 8, 9, 12, 8, 1, 6, 7, 6, 5, 3, 5, 1]}, "mean_frequency_cm-1": 586, "mean_frequency_by_element_cm-1": {"Ni": 209, "B": 817, "S": 695, "O": 553}, "debye_temperature_of_the_mean_frequency_K": 1124, "widest_gap_cm-1": 120, "branch_groups": [{"branches": 48, "range_cm-1": [0, 330], "kinetic_energy_percent": {"O": 72, "S": 15, "Ni": 12}}, {"branches": 6, "range_cm-1": [339, 395], "kinetic_energy_percent": {"O": 84, "S": 11}}, {"branches": 36, "range_cm-1": [408, 670], "kinetic_energy_percent": {"O": 78, "S": 16}}, {"branches": 4, "range_cm-1": [681, 723], "kinetic_energy_percent": {"O": 71, "S": 28}}, {"branches": 4, "range_cm-1": [843, 866], "kinetic_energy_percent": {"O": 49, "B": 47}}, {"branches": 24, "range_cm-1": [875, 1153], "kinetic_energy_percent": {"O": 59, "B": 26, "S": 15}}, {"branches": 8, "range_cm-1": [1182, 1270], "kinetic_energy_percent": {"O": 65, "S": 29}}, {"branches": 8, "range_cm-1": [1312, 1419], "kinetic_energy_percent": {"O": 56, "S": 43}}], "zero_point_energy_meV_per_atom": 108.9, "vibrational_free_energy_meV_per_atom": {"50 K": 109, "100 K": 107, "200 K": 101, "298 K": 89, "600 K": 23, "1000 K": -111}, "vibrational_entropy_J_per_K_mol_atoms": {"50 K": 1.2, "100 K": 3.8, "200 K": 9.3, "298 K": 14.3, "600 K": 26.6, "1000 K": 37.8}, "isochoric_heat_capacity_J_per_K_mol_atoms": {"50 K": 2.4, "100 K": 5.6, "200 K": 10.6, "298 K": 14.3, "600 K": 20.4, "1000 K": 23.0}, "isochoric_specific_heat_at_298_K_J_per_g_K": 0.71, "mean_on_site_force_constant_N_per_m": {"Ni": 185, "B": 472, "S": 1284, "O": 424}, "rms_displacement_along_one_axis_at_298_K_Å": null, "rms_displacement_along_one_axis_at_0_K_Å": null, "rms_displacement_by_axis_at_298_K_Å": null}, "ground_state": {"method": "r²SCAN+U", "program": "dft", "energy_above_hull_meV_per_atom": 0, "magnetic_order": "ferromagnetic", "kind_of_order_is_decided_in_this_method": false}, "notes_on_the_results": {"notes": ["No mode is imaginary at the wavevectors that were calculated. Between them the interpolation dips to 5i cm⁻¹ in a few modes, which is probably its own error.", "The mode of 18 cm⁻¹ at Γ is within the calculation's noise of zero, and so might be imaginary.", "The zone's boundary is listed only where a wave doubles the cell. The softest mode there has 81% of its kinetic energy on O and 15% on S. O moves furthest.", "The displacements are unsettled and may be far off, and the sums at 50 to 200 K are less sure than the rest, since they rest on the longest waves, which the interpolation makes too soft.", "The forces are those of its calculated ferromagnetic order at 0 K.", "The dispersion's lines are in the reciprocal axes of the conventional cell, and run from Γ up to the wave that doubles the primitive cell. A point with * is interpolated, which is least sure for the lowest branches, and can make a real mode imaginary. At ζ = 0 the longitudinal modes have their shift for that direction. Here the interpolation may well make the lowest modes too soft. Only the lowest and the highest modes are listed, and … stands for the rest.", "The remaining notes are on the crystal's structure and ground state.", "The magnetic order is undecided, since the lowest states are too close to rank with confidence.", "The gap depends on the order: in r²SCAN+U and on the same k-points, another state, with opposed spins and no net moment, has a gap that is 0.12 eV wider."]}, "run_times": {"this_property": ["r²SCAN+U single point, 315 runs (spin-polarised): from 17 s (46 atoms, 24 k-points) to 4.5 min (92 atoms, 12 k-points) on 16 vCPUs, summing to 6.3 h.", "PBEsol+U single point, 2 runs (46 atoms, spin-polarised): 7 s (20 k-points) and 44 s (108 k-points) on 16 vCPUs.", "PBEsol+U relaxation (46 atoms, 20 k-points, spin-polarised, 8 steps): 59 s on 16 vCPUs (Intel Xeon).", "PBEsol+U single point with band energies, 3 runs (46 atoms, 108 k-points, spin-polarised): from 36 s (bands at 30 k-points) to 1.8 min (bands at 62 k-points) on 16 vCPUs, summing to 3.0 min.", "PBEsol+U DFPT permittivity and Born charges with their ground state (46 atoms, 20 k-points, further k-points of its own for the field's response, spin-polarised): 5.6 min on 16 vCPUs (AMD EPYC).", "phonopy, phonon spectrum and thermal properties from given force constants (46 atoms): 35 s on 4 vCPUs (AMD EPYC).", "phonopy, phonon density of states from given force constants (46 atoms): 14 s on 4 vCPUs (AMD EPYC).", "phonopy, phonon dispersion from given force constants (46 atoms): 4 s on 4 vCPUs (AMD EPYC).", "Together these used 103 vCPU-hours."]}}